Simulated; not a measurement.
{"formula": "Sr10Al4Si6O", "space_group": "Immm", "property": "Raman spectrum", "method": {"name": "harmonic modes at Γ, from force constants by perturbation theory in r²SCAN", "program": "The DFT code, with our own scripts for the modes and their symmetries", "known_error": "In our tests on 8 metals, half of 23 measured Raman lines were met within 2.1%, but three were 13 to 15% off."}, "notes": ["Only a few kinds of bond are examined in naming a mode's motion, so it may also stretch others.", "The lines' areas aren't calculated.", "The k-points can move a metal's low modes far: in our tests a denser mesh raised one by half in one metal, and made a large imaginary one real in another.", "Wavevectors q are in the reciprocal axes of the conventional cell."], "caution": "Some of these results are doubtful; see the notes after them.", "values": {"lines_allowed_by_symmetry": 27, "strongest_line_cm-1": null, "strongest_line_percent_of_area": null, "strongest_line_efficiency_1e-9_per_cm_per_sr": null, "total_efficiency_1e-9_per_cm_per_sr": null, "lines": [{"frequency_cm-1": 66, "symmetry": "B3g", "kinetic_energy_and_motion": "Sr 96%"}, {"frequency_cm-1": 75, "symmetry": "Ag", "kinetic_energy_and_motion": "Sr 97%"}, {"frequency_cm-1": 77, "symmetry": "B2g", "kinetic_energy_and_motion": "Sr 93%"}, {"frequency_cm-1": 81, "symmetry": "B3g", "kinetic_energy_and_motion": "Sr 96%"}, {"frequency_cm-1": 88, "symmetry": "B1g", "kinetic_energy_and_motion": "Sr 81%"}, {"frequency_cm-1": 88, "symmetry": "B2g", "kinetic_energy_and_motion": "Sr 79%, Si 16%"}, {"frequency_cm-1": 103, "symmetry": "Ag", "kinetic_energy_and_motion": "Sr 97%"}, {"frequency_cm-1": 109, "symmetry": "B1g", "kinetic_energy_and_motion": "Sr 98%"}, {"frequency_cm-1": 111, "symmetry": "B3g", "kinetic_energy_and_motion": "Sr 94%"}, {"frequency_cm-1": 116, "symmetry": "Ag", "kinetic_energy_and_motion": "Sr 73%, Si 19%"}, {"frequency_cm-1": 124, "symmetry": "B3g", "kinetic_energy_and_motion": "Sr 97%"}, {"frequency_cm-1": 146, "symmetry": "Ag", "kinetic_energy_and_motion": "Sr 63%, Si 24%"}, {"frequency_cm-1": 149, "symmetry": "B2g", "kinetic_energy_and_motion": "Si 79%, Sr 19%"}, {"frequency_cm-1": 149, "symmetry": "B2g", "kinetic_energy_and_motion": "Si 93%"}, {"frequency_cm-1": 153, "symmetry": "B1g", "kinetic_energy_and_motion": "Si 86%"}, {"frequency_cm-1": 158, "symmetry": "B3g", "kinetic_energy_and_motion": "Si 57%, Al 35%"}, {"frequency_cm-1": 162, "symmetry": "Ag", "kinetic_energy_and_motion": "Sr 62%, Si 29%"}, {"frequency_cm-1": 168, "symmetry": "B3g", "kinetic_energy_and_motion": "Al 60%, Si 34%"}, {"frequency_cm-1": 209, "symmetry": "B3g", "kinetic_energy_and_motion": "Si 85%"}, {"frequency_cm-1": 211, "symmetry": "B1g", "kinetic_energy_and_motion": "Al 89%"}, {"frequency_cm-1": 217, "symmetry": "B2g", "kinetic_energy_and_motion": "Al 91%"}, {"frequency_cm-1": 219, "symmetry": "Ag", "kinetic_energy_and_motion": "Si 84%"}, {"frequency_cm-1": 227, "symmetry": "Ag", "kinetic_energy_and_motion": "Si 84%, Al 16%"}, {"frequency_cm-1": 315, "symmetry": "B3g", "kinetic_energy_and_motion": "Si 72%, Al 27%; stretches Al–Si"}, {"frequency_cm-1": 359, "symmetry": "Ag", "kinetic_energy_and_motion": "Al 70%, Si 30%; stretches Al–Si"}, {"frequency_cm-1": 378, "symmetry": "B3g", "kinetic_energy_and_motion": "Al 57%, Si 43%; stretches Al–Si"}, {"frequency_cm-1": 387, "symmetry": "Ag", "kinetic_energy_and_motion": "Al 72%, Si 27%; stretches Al–Si"}], "optical_modes_by_where_symmetry_allows_them": {"Raman": "9Ag + 4B1g + 5B2g + 9B3g", "infrared": "11B1u + 11B2u + 8B3u", "neither Raman nor infrared": "3Au"}}, "structure": {"cell": {"a": 4.828, "b": 13.347, "c": 18.452}, "sites": [["Sr", "2a", 0, 0, 0], ["Sr", "2c", 0.5, 0.5, 0], ["Sr", "4g", 0, 0.3137, 0], ["Sr", "4j", 0.5, 0, 0.3451], ["Sr", "8l", 0, 0.1622, 0.1936], ["Al", "8l", 0, 0.3427, 0.4293], ["Si", "4j", 0.5, 0, 0.1456], ["Si", "8l", 0, 0.179, 0.3687], ["O", "2d", 0.5, 0, 0.5]], "relaxed_in": "r²SCAN", "starting_structure": "a calculated one from the Materials Project"}, "ground_state": {"method": "r²SCAN", "program": "dft", "energy_above_hull_meV_per_atom": 11, "magnetic_order": "none"}, "notes_on_the_results": {"notes": ["In r²SCAN the crystal has no gap, so any laser would be in resonance.", "The lowest frequency is too near zero to tell whether the crystal would distort, since for such a vibration a real one under 33 cm⁻¹ can't be told from an imaginary one.", "An imaginary mode, B1u at 28i cm⁻¹, isn't Raman-active, and so isn't among the lines.", "Its harmonic spectrum, by frozen waves, leaves it unsettled whether any mode is imaginary. The lowest came out at 35i cm⁻¹ at q = (0, 1/2, 0)."]}, "run_times": {"this_property": ["r²SCAN DFPT Γ-point phonons with their ground state (21 atoms, 160 k-points): 39 min on 16 vCPUs (AMD EPYC)."]}}